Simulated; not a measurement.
{"reaction": "Ti(C5Me5)Et3 → Ti(C5Me5)HEt2 + C2H4", "what": "β-Hydride elimination from Et in triethyl(pentamethylcyclopentadienyl)titanium, in the gas", "ligands": {"C5Me5": "pentamethylcyclopentadienyl", "Et": "ethyl"}, "about": "Each species is calculated as one uncharged molecule in vacuum, in its lowest form found, whatever its form in a real solid, liquid or vapour. Molecules are chosen to fill series, and some have never been made.", "series": ["β-Hydride elimination from X in Ti(C5Me5)X3, in the gas", "β-Hydride elimination from Et in TiEt3Z, in the gas"], "method": {"program": "The DFT code, in Gaussian basis sets, with all electrons and scalar relativity (X2C).", "structures": "Shapes, conformers and spins were searched with the learned potential OrbMol-v2. The lowest few of each spin were then relaxed in PBE0-D3(BJ), which also gave the harmonic vibrations. That used x2c-TZVPPall on C and H, and the energies' basis on other atoms.", "energies": "Single points on those structures, each with a search for lower electronic states, in x2c-TZVPPall (quadruple zeta from K on) with added diffuse functions, and with no counterpoise correction. Open shells are unrestricted, and so is a singlet where that lowers it. Each species has the spin that is lowest in ωB97M-V, which is the main method. ωB97M(2) is a double hybrid.", "thermal_terms": "An ideal gas at 1 bar, of rigid rotors with PBE0-D3(BJ)'s unscaled harmonic vibrations. The entropy of modes under about 100 cm⁻¹ is damped by Grimme's formula. Only one conformer counts, so entropies and free energies of floppy molecules are rough. All the methods share these terms, and the spin–orbit shift.", "charges_and_bond_orders": "Intrinsic charges and spin populations come from the DFT code's own form of intrinsic atomic orbitals, and bond orders are Wiberg–Mayer indices in similar orbitals.", "spin_orbit_coupling": "Only degenerate radicals' first-order lowering is counted, from their PBE0 orbitals, or for a free atom from the DFT code's built-in PBE atom."}, "check_against_measurements": "This kind of step is unchecked, as the check had no such case. On 16 measured enthalpies of reductive elimination (of H2, CH4, SiH4 or a halogen, mostly from groups 13 and 14), ωB97M-V is off by a mean of 11 kJ/mol (3.7%), and passes the marks that were set beforehand.", "check_of_the_search": "Of 139 random reactions that were searched again, with 2.5 times the effort and other random starts, 0 of 263 species and 2 of 32 saddles came out over 4 kJ/mol lower. The largest fall in a barrier was 41 kJ/mol (13%). The reaction enthalpies moved by a mean of 0.1 kJ/mol (0.04%). That leaves out 1 whose repeat hadn't ended.", "products_less_reactants": {"enthalpy_at_298_K_kJ_per_mol": {"ωB97M-V": 107.3, "PBE0-D3(BJ)": 116.4, "r²SCAN-D4": 107.2, "ωB97M(2)": 98.6}, "agreement": "The 4 values agree on its sign. They span 18 kJ/mol, or 17% of ωB97M-V's.", "its_parts_kJ_per_mol": {"ωB97M-V electronic energy": 122.5, "spin–orbit shift": 0.0, "PBE0-D3(BJ) zero-point energy": -13.5, "heating to 298 K": -1.7}, "PBE0-D3(BJ)_entropy_at_298_K_J_per_mol_K": 133, "ωB97M-V_Gibbs_energy_at_1_bar_kJ_per_mol": {"298 K": 68, "500 K": 39, "700 K": 10}, "D3(BJ)_dispersion's_part_of_PBE0's_value_kJ_per_mol": 16.0}, "barrier": {"path": "One step, in the reactant's spin, in which a hydrogen moves from the ligand's β carbon to the centre, through a four-membered ring. No other mechanism was searched, and one may be faster.", "search": "It's the lowest found in 40 tries with the learned potential OrbMol-v2, refined in PBE0-D3(BJ). Only the potential's own saddle, which lies close by, was followed downhill to both sides.", "check_against_measurements": "This reaction counts as unchecked, as the check had too few cases like it. A check on 9 measured activation energies (of β-hydride elimination from alkyls of B, Al and Ga, and of the decay of SiH4, Si2H6 and GeH4) missed its marks, as only 5 gave a saddle in PBE0. With ωB97M-V added for such saddles, 9 of the same cases give one, and ωB97M-V is off by a mean of 10 kJ/mol (6.3%), and most on Si2H6, whose saddle lies under its products. Its changes between like molecules are 83% off, and too few are clear for a verdict.", "from_the_separate_reactants_to_the_saddle_without_tunnelling": {"enthalpy_at_298_K_kJ_per_mol": {"ωB97M-V": 133.0, "PBE0-D3(BJ)": 145.2, "r²SCAN-D4": 138.3, "ωB97M(2)": 132.1}, "agreement": "The 4 values agree on its sign. They span 13 kJ/mol, or 10% of ωB97M-V's.", "its_parts_kJ_per_mol": {"ωB97M-V electronic energy": 144.1, "spin–orbit shift": 0.0, "PBE0-D3(BJ) zero-point energy": -10.1, "heating to 298 K": -1.0}, "PBE0-D3(BJ)_entropy_at_298_K_J_per_mol_K": -6, "ωB97M-V_Gibbs_energy_at_1_bar_kJ_per_mol": {"298 K": 135, "500 K": 137, "700 K": 138}, "D3(BJ)_dispersion's_part_of_PBE0's_value_kJ_per_mol": -2.0}, "saddle_in_PBE0-D3(BJ)": {"imaginary_wavenumber_cm⁻¹": 94, "breaking": [{"bond": "C–H", "length_Å": 2.456, "order": 0.03}, {"bond": "Ti–C", "length_Å": 3.303, "order": 0.06}], "forming": [{"bond": "Ti–H", "length_Å": 1.724, "order": 0.76}], "moving_hydrogen's_intrinsic_charge_e": -0.32, "centre's_intrinsic_charge_e": 1.2, "atoms_Å": "Ti 0.000 0.000 0.000; C 0.021 3.394 0.548; C 0.203 2.299 -0.447; C -0.769 1.797 -1.348; C -2.174 2.276 -1.478; C -0.130 0.866 -2.202; C -0.757 0.149 -3.347; C 1.239 0.809 -1.843; C 2.277 -0.023 -2.508; C 1.449 1.696 -0.763; C 2.757 2.069 -0.159; H 0.671 4.239 0.303; H -1.004 3.761 0.551; H 0.265 3.083 1.566; H -2.782 1.577 -2.051; H -2.655 2.424 -0.513; H -2.199 3.231 -2.011; H -0.256 -0.799 -3.541; H -0.699 0.752 -4.259; H -1.811 -0.063 -3.167; H 2.677 0.484 -3.392; H 1.870 -0.983 -2.826; H 3.115 -0.225 -1.841; H 2.645 2.380 0.880; H 3.469 1.244 -0.183; H 3.204 2.905 -0.706; C -2.474 1.326 1.871; C -1.278 0.416 1.664; H -2.857 1.285 2.897; H -3.306 1.061 1.215; H -2.232 2.371 1.673; H -1.533 -0.593 2.017; H -0.458 0.746 2.328; C -2.250 -2.121 -0.914; C -3.055 -1.169 -0.458; H -1.877 -2.908 -0.269; H -1.956 -2.177 -1.953; H 0.097 -1.403 -0.997; H -3.362 -1.132 0.578; H -3.452 -0.399 -1.109; C 0.998 -1.756 1.683; C 1.697 -0.560 1.056; H 0.034 -1.996 1.187; H 0.755 -1.597 2.734; H 1.572 -2.679 1.584; H 2.064 0.157 1.790; H 2.517 -0.849 0.400"}}, "rates": {"method": "Transition-state theory for this one path, with no tunnelling or recrossing. It's capped where the step or its reverse would outrun the collisions of hard spheres 5 Å across. It's the forward rate alone, in the high-pressure limit, so a small molecule at a reactor's pressure can be far slower, and a surface far faster. The rates aren't checked against measurements, and an error of 10 kJ/mol changes one 8-fold at 300 °C. The methods share their entropies, whose error can be tenfold too, and isn't in the spread.", "200 °C": {"log10_of_the_rate_per_s": {"ωB97M-V": -2.1, "PBE0-D3(BJ)": -3.4, "r²SCAN-D4": -2.6, "ωB97M(2)": -2.0}, "spread_across_methods_in_powers_of_ten": 1.4, "in_ωB97M-V": {"set_by": "the saddle", "ΔH_kJ_per_mol": 132, "log10_of_the_prefactor_of_exp(−ΔH/RT)_per_s": 12.6}}, "300 °C": {"log10_of_the_rate_per_s": {"ωB97M-V": 0.6, "PBE0-D3(BJ)": -0.5, "r²SCAN-D4": 0.1, "ωB97M(2)": 0.7}, "spread_across_methods_in_powers_of_ten": 1.2, "in_ωB97M-V": {"set_by": "the saddle", "ΔH_kJ_per_mol": 132, "log10_of_the_prefactor_of_exp(−ΔH/RT)_per_s": 12.6}}, "400 °C": {"log10_of_the_rate_per_s": {"ωB97M-V": 2.4, "PBE0-D3(BJ)": 1.5, "r²SCAN-D4": 2.0, "ωB97M(2)": 2.5}, "spread_across_methods_in_powers_of_ten": 1.0, "in_ωB97M-V": {"set_by": "the saddle", "ΔH_kJ_per_mol": 132, "log10_of_the_prefactor_of_exp(−ΔH/RT)_per_s": 12.7}}}, "species": [{"species": "Ti(C5Me5)Et3", "name": "triethyl(pentamethylcyclopentadienyl)titanium", "formula": "C16H30Ti", "spin": "singlet", "starts_relaxed": {"by the learned potential": 32, "by DFT, until clearly higher": 1}, "in_PBE0-D3(BJ)": {"bonds_to_the_centre": [{"ligand": "C5Me5", "count": 1, "binds": "by 5 of its 5 possible donor atoms", "distances_Å": {"Ti–C": [2.374, 2.38, 2.381, 2.383, 2.383]}, "sum_of_those_bonds'_orders": 1.13, "ligand's_intrinsic_charge_e": -0.25}, {"ligand": "Et", "count": 3, "distances_Å": {"Ti–C": 2.095}, "bond_order": 0.81, "relaxed_force_constant_N_per_m": 165, "ligand's_intrinsic_charge_e": -0.36}], "angles_degrees": {"C–Ti–C": [102, 103, 105], "C–Ti–C5Me5": [114, 116]}, "centre's_charge_e": {"intrinsic": 1.34, "Bader": 1.88}, "dipole_moment_D": 1.97, "highest_filled_level_eV": -6.31, "orbital_gap_eV": 5.35, "zero_point_energy_kJ_per_mol": 1088.2, "entropy_at_298_K_J_per_mol_K": 678, "strongest_harmonic_infrared_bands_[cm⁻¹,km/mol]": [[3018, 135], [3023, 70], [3042, 168], [3083, 70], [3111, 83]], "atoms_Å": "Ti 0.000 0.000 0.000; C 0.224 3.442 0.377; C 0.408 2.285 -0.542; C -0.527 1.789 -1.480; C -1.923 2.267 -1.691; C 0.104 0.782 -2.248; C -0.490 0.119 -3.442; C 1.437 0.650 -1.783; C 2.475 -0.247 -2.364; C 1.622 1.574 -0.727; C 2.883 1.826 0.027; H 0.491 4.376 -0.125; H -0.806 3.537 0.721; H 0.857 3.357 1.261; H -2.648 1.451 -1.657; H -2.215 3.001 -0.942; H -2.020 2.741 -2.672; H 0.061 -0.777 -3.725; H -0.470 0.796 -4.301; H -1.530 -0.167 -3.277; H 2.974 0.235 -3.209; H 2.043 -1.180 -2.729; H 3.240 -0.506 -1.633; H 2.705 1.924 1.100; H 3.604 1.022 -0.116; H 3.355 2.755 -0.309; C -2.296 1.187 1.754; C -0.842 0.739 1.771; H -2.700 1.337 2.761; H -2.940 0.454 1.260; H -2.425 2.130 1.219; H -0.749 -0.187 2.362; H -0.204 1.479 2.263; C -1.010 -2.645 -1.355; C -1.449 -1.359 -0.671; H -0.266 -3.182 -0.762; H -1.843 -3.337 -1.523; H -0.560 -2.449 -2.330; H -1.881 -1.592 0.319; H -2.246 -0.864 -1.234; C 1.086 -2.188 1.778; C 1.541 -1.285 0.635; H 0.994 -1.633 2.714; H 1.787 -3.010 1.961; H 0.112 -2.648 1.584; H 2.472 -0.773 0.895; H 1.758 -1.886 -0.258"}}, {"species": "Ti(C5Me5)HEt2", "name": "diethylhydrido(pentamethylcyclopentadienyl)titanium", "formula": "C14H26Ti", "spin": "singlet", "starts_relaxed": {"by the learned potential": 32, "by DFT, until clearly higher": 3}, "in_PBE0-D3(BJ)": {"bonds_to_the_centre": [{"ligand": "C5Me5", "count": 1, "binds": "by 5 of its 5 possible donor atoms", "distances_Å": {"Ti–C": [2.335, 2.345, 2.352, 2.363, 2.373]}, "sum_of_those_bonds'_orders": 1.22, "ligand's_intrinsic_charge_e": -0.21}, {"ligand": "H", "count": 1, "distances_Å": {"Ti–H": 1.732}, "bond_order": 0.74, "relaxed_force_constant_N_per_m": 146, "ligand's_intrinsic_charge_e": -0.32}, {"ligand": "Et", "count": 1, "distances_Å": {"Ti–C": 2.103}, "bond_order": 0.77, "relaxed_force_constant_N_per_m": 178, "ligand's_intrinsic_charge_e": -0.3}, {"ligand": "Et", "count": 1, "distances_Å": {"Ti–C": 2.076}, "bond_order": 0.8, "relaxed_force_constant_N_per_m": 191, "ligand's_intrinsic_charge_e": -0.26}], "angles_degrees": {"C–Ti–C": [103], "C–Ti–C5Me5": [112, 114], "C–Ti–H": [103, 122], "C5Me5–Ti–H": [103]}, "centre's_charge_e": {"intrinsic": 1.09, "Bader": 1.76}, "dipole_moment_D": 0.77, "highest_filled_level_eV": -6.22, "orbital_gap_eV": 5.37, "zero_point_energy_kJ_per_mol": 940.5, "entropy_at_298_K_J_per_mol_K": 592, "strongest_harmonic_infrared_bands_[cm⁻¹,km/mol]": [[664, 79], [1614, 204], [3040, 192], [3077, 64], [3138, 58]], "atoms_Å": "Ti 0.000 0.000 0.000; C 2.249 2.529 -0.666; C 1.376 1.899 0.364; C 0.044 2.268 0.660; C -0.736 3.348 -0.008; C -0.390 1.486 1.759; C -1.730 1.560 2.402; C 0.679 0.641 2.151; C 0.718 -0.237 3.353; C 1.766 0.885 1.276; C 3.119 0.274 1.391; H 2.880 3.302 -0.216; H 2.914 1.805 -1.140; H 1.663 3.009 -1.450; H -0.511 4.322 0.440; H -1.807 3.174 0.083; H -0.506 3.416 -1.072; H -2.510 1.760 1.667; H -1.984 0.626 2.905; H -1.765 2.355 3.153; H -0.271 -0.611 3.617; H 1.368 -1.099 3.202; H 1.102 0.315 4.217; H 3.690 0.382 0.470; H 3.694 0.755 2.190; H 3.065 -0.790 1.624; H -1.498 0.668 -0.557; C 0.657 0.044 -2.362; C 1.475 -0.684 -1.335; H 1.164 0.909 -2.787; H 0.271 -0.578 -3.170; H -0.307 0.495 -1.929; H 1.425 -1.769 -1.428; H 2.508 -0.365 -1.265; C -1.163 -2.187 -0.356; C -0.602 -1.733 0.970; H -2.229 -2.410 -0.324; H -1.122 -1.384 -1.143; H -0.625 -3.029 -0.791; H -1.356 -1.593 1.742; H 0.212 -2.350 1.346"}}, {"species": "C2H4", "name": "ethylene", "formula": "C2H4", "smiles": "C=C", "spin": "singlet"}], "run_times": ["search over shapes, conformers and spins, with the learned potential OrbMol-v2, 3 runs (6 to 47 atoms): 14 to 512 s each on 4 vCPUs (AMD EPYC).", "PBE0-D3(BJ) relaxations and vibrations, in the DFT code, 2 runs (41 to 47 atoms): 847 to 1,222 s each on 16 vCPUs (AMD EPYC).", "single points in four functionals, with PBE0's charges and bond orders, in the DFT code, 3 runs (41 to 47 atoms): 548 to 801 s each on 16 vCPUs (AMD EPYC).", "PBE0-D3(BJ) relaxations and vibrations, in the DFT code (6 atoms): 10 s on 4 vCPUs (AMD EPYC).", "single points in four functionals, with PBE0's charges and bond orders, in the DFT code (6 atoms): 17 s on 4 vCPUs (AMD EPYC).", "search for the saddle point, with the learned potential OrbMol-v2 (47 atoms): 3,259 s on 4 vCPUs (AMD EPYC).", "PBE0-D3(BJ) saddle search and vibrations, in the DFT code (47 atoms): 608 s on 16 vCPUs (AMD EPYC)."]}